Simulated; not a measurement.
{"formula": "HfGeO4", "space_group": "I4_1/a", "property": "spin–orbit splittings at the band edges", "method": {"name": "r²SCAN with spin–orbit coupling", "program": "our DFT code", "known_error": "In our tests on 11 semiconductors with no atom heavier than tellurium, r²SCAN's split-off energies were typically 5% under the measured ones (in Carrier and Wei, arXiv:cond-mat/0403409), while its gaps are usually too narrow, and its spin splittings have had only one test against measurement (Sakano et al., arXiv:1205.3005)."}, "notes": ["The bands, and so the gap, were made self-consistent with spin–orbit coupling, with no atom moved.", "The crystal has an inversion, which with time reversal keeps every level twofold, so no band's spins are split.", "Coordinates of k are in the reciprocal axes of the conventional cell.", "The remaining notes are on the crystal's structure and ground state.", "The gap in r²SCAN is typically 20 to 30% too narrow, by our tests."], "values": {"r²SCAN_gap_without_the_coupling_eV": 5.0, "r²SCAN_gap_with_the_coupling_eV": 4.98, "valence_top_at": "Γ", "conduction_bottom_at": "near k = (0.56, 0.14, 0)", "valence_spin_splitting_meV": 0, "valence_spin_splitting_coefficient_α_eV_Å": 0, "conduction_spin_splitting_meV": 0, "conduction_spin_splitting_coefficient_α_eV_Å": 0}, "structure": {"origin_choice": 2, "cell": {"a": 4.854, "c": 10.52}, "sites": [["Hf", "4a", 0, 0.25, 0.125], ["Ge", "4b", 0, 0.25, 0.625], ["O", "16f", 0.1725, 0.0182, 0.2933]], "relaxed_in": "r²SCAN", "starting_structure": "a measured one from the Crystallography Open Database"}, "ground_state": {"method": "r²SCAN", "program": "our DFT code", "energy_above_hull_meV_per_atom": 0, "magnetic_order": "none"}, "notes_on_the_results": {"notes": ["Without the coupling, the valence edge at Γ has three levels within 134 meV. With it, the second pair of levels there lies 14 meV lower than the first, and the third 147 meV lower. The closest fit to one threefold level has a split-off energy of 25 meV. That doesn't count as a value, since unrelated levels can fit so small an energy by chance.", "Without the coupling, the conduction edge isn't a threefold level that lies clear of the other bands, so it gets no split-off energy.", "The remaining notes are on the crystal's structure and ground state.", "An estimate puts this formula's other structure higher. It rests on a stored DFT result in VASP's r²SCAN+D4, shifted by a fit to the scale of our DFT code's r²SCAN. Only the shift depends on a structure that a learned potential relaxed."]}, "run_times": {"this_property": ["Our DFT code, r²SCAN+SOC single point with band energies (12 atoms, 75 k-points, with a search for the band edges): 2.4 min on 16 vCPUs (AMD EPYC)."]}}